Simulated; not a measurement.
{"formula": "Ni2Ga3", "space_group": "P-3m1", "property": "phonon-limited electrical resistivity", "method": {"name": "Harmonic phonons and their coupling to the electrons by linear response in r²SCAN, without spin–orbit coupling, and then the Boltzmann equation, whose result our own script scales to the converged plasma energy", "program": "dft", "known_error": "In our tests it gave 0.35 to 1.6 times the measured resistivities of 37 compounds, and typically 0.85 times."}, "notes": ["The mesh of phonons stands for a supercell 12 Å wide. The electrons' smearing of 0.4 eV, with which the phonons were calculated, can hide a weak charge-density wave. For the sums over the Fermi surface, the phonons and their coupling were interpolated onto a much denser mesh.", "The resistivity that is given without an axis is the inverse of the conductivity's mean over directions, the mean free path is a mean too, and the plasma energy a root mean square.", "The wire is a square one along the best of three directions at right angles, whose walls scatter every electron diffusely. Wires in other directions may differ: in our two tests on cubic metals, they gave up to 7% more in NiAl, and about twice as much in ReO₃.", "In our tests on 20 superconductors, λ in r²SCAN was typically 1.5 times the value inferred from experiment."], "caution": "Some of these results are doubtful; see the notes after them.", "structure": {"cell": {"a": 4.023, "c": 4.846}, "sites": [["Ni", "2d", "1/3", "2/3", 0.142], ["Ga", "1a", 0, 0, 0], ["Ga", "2d", "1/3", "2/3", 0.6406]], "relaxed_in": "r²SCAN", "starting_structure": "a measured one from the Crystallography Open Database"}, "values": {"resistivity_300K_microohm_cm": 7.0, "resistivity_by_axis_300K_microohm_cm": {"a": 6.2, "c": 9.1}, "resistivity_rise_300K_percent_per_K": 0.37, "resistivity_77K_microohm_cm": 0.95, "resistivity_of_8nm_wire_along_best_of_three_axes_300K_microohm_cm": 19, "current_weighted_mean_free_path_300K_nm": 21, "drude_lifetime_300K_fs": 23, "electronic_thermal_conductivity_by_wiedemann_franz_300K_W_per_m_K": 110, "plasma_energy_eV": 5.5, "plasma_energy_by_axis_eV": {"a": 5.9, "c": 4.6}, "root_mean_square_fermi_speed_1e6_m_per_s": 0.77, "states_of_both_spins_at_fermi_level_per_eV_per_atom": 0.27, "electron_phonon_coupling_lambda": 0.18, "transport_electron_phonon_coupling": 0.19, "phonon_energy_below_which_half_of_the_transport_coupling_lies_meV": 20, "phonon_energy_below_which_half_of_the_resistivity_at_77K_lies_meV": 18}, "ground_state": {"method": "r²SCAN", "program": "dft", "energy_above_hull_meV_per_atom": 0, "magnetic_order": "none"}, "notes_on_the_results": {"notes": ["In μΩ cm, the resistivity is 1207 times the transport coupling, λ_tr, over the square of the plasma energy in eV, times 0.95 for how fully 300 K excites the phonons, and times 0.98 for the rest: the current favours the states that scatter least, and the bands change within kT of the Fermi level. The rise with temperature and the value at 77 K are by Ziman's formula, which at 77 K lay 10 to 80% above the full Boltzmann equation in our tests.", "The mean free path isn't scaled to the converged plasma energy, and its convergence with the mesh for the Fermi surface wasn't checked. With an eighth of the points on the mesh for the Fermi surface, the resistivity comes out 1% lower, and the wire's differs by under 1%. The full mesh's density of states is within 3% of the converged one. The phonons' own mesh wasn't refined. At q = (0.5, 0, 0) and q = (0.5, 0, 0.5) in the reciprocal axes of the cell that is given, where a distortion would double the primitive cell, the phonons are merely interpolated, so an instability there could be missed."]}, "run_times": {"this_property": ["r²SCAN single point, 2 runs (5 atoms): 10 s (144 k-points) and 13 s (1,470 k-points) on 4 vCPUs (AMD EPYC).", "r²SCAN relaxation (5 atoms, 648 k-points, 4 steps): 21 s on 4 vCPUs (Intel Xeon Platinum 8259CL).", "r²SCAN DFPT electron–phonon coupling with its ground state, Boltzmann resistivity and Eliashberg equations (5 atoms, 486 k-points, 18-point q-mesh, 9,216-point fine k- and q-mesh): 9.2 min on 60 vCPUs (AMD EPYC).", "Together these used 9.2 vCPU-hours."]}}